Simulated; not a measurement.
{"material": "amorphous Mg₁O₀.₆₁N₀.₂₆ on GaN", "family": "amorphous insulators on GaN and silicon carbide", "design": {"channel": "GaN", "host": "Mg", "guest": null, "share": 0.1, "nitrogen": 0.3}, "what": "one periodic stack of amorphous Mg₁O₀.₆₁N₀.₂₆ and GaN(0001), with two interfaces", "formula": "Ga120Mg78H18N142O54", "method": "Quenched from the melt with the learned potential PET-MAD, and partly relaxed in r²SCAN with the channel's inner planes held. The barriers use this stack's line-up, HSE06 edges for the channel, and dielectric-dependent PBE0 edges for the vibrating glass. The channel is two mirrored halves, whose backs are capped with hydrogen and face each other across a gap.", "check_against_measurements": {"summary": "Barriers for holes were compared with 18 photoemission values from three groups, mostly of simple oxides on GaN. A change of insulator within one group's values was 0.63 eV off, against 1.03 eV for predicting no change, but among the metal oxides alone it was hardly better than predicting no change. Barriers for electrons failed the same check (1.6 eV off, no better than no change), and oxynitrides, the interface's own dipole and the other properties are unchecked.", "properties": {"barrier for holes": {"bar": "missed, with an error in a change of 0.63 eV, where 0.5 was allowed and predicting no change gives 1.03", "least_change_taken_as_resolved": "0.65 eV"}}, "failed": {"barrier for electrons": "an error in a change of 1.63 eV, against a bar of 0.50 and 1.60 for predicting no change"}}, "known_limit": "Against 12 measured cases on GaN and SiC, ten of this method's conduction edges were within about 0.8 eV, as often high as low. MgO's was about 3 eV too low, and that of an oxide of Al and Ti 1.5 eV too high. So a change in the barrier for electrons between insulators was no better than predicting none.", "caveats": ["By our own rule, a cell is partly crystallised if its cations' strongest Bragg peak is over half a perfect crystal's. Glassy ones have 0.15 to 0.4 of it, and some lie between.", "The hybrid's gaps of these glasses can miss those of real films by about 2 eV either way. Silica's is 9.9 eV against a measured 8.9 (Afanas'ev and Stesmans, 2000), and MgO's barriers on GaN are 2.3 eV for holes and 0.1 for electrons, against a measured 1.2 and 2.8 (Supardan and colleagues, 2019)."], "why_null": "On GaN, this method put the conduction edge about 3 eV too low for MgO, and 1.5 eV too high for an oxide of Al and Ti, so it gives no barrier for electrons for insulators like those.", "against_photoemission": "This very pair wasn't compared. In the check's MgO on GaN, the insulator's conduction edge over the channel's valence edge is 2.91 eV below one group's measured value, and the barrier for holes is 1.12 eV above one group's measured value. Nitrogen moves the valence edge, and this design may miss by another amount.", "quench_ps": 13.8, "partly_crystallised": false, "strongest_bragg_peak_of_the_cations": 0.336, "barriers_ev": {"electrons": null, "holes": 0.561}, "r2scan_gap_at_one_k_point_ev": 1.252, "largest_force_left_ev_angstrom": 0.099, "structure_from_learned_potential": {"lattice_angstrom": [[9.567, 5.524, 0.0], [-9.567, 5.524, 0.0], [0.0, 0.0, 49.015]], "sites_fractional": [["Ga", 0.001, 0.5018, 0.5719], ["Ga", 0.165, 0.8294, 0.5727], ["Ga", 0.9952, 0.9962, 0.5716], ["Ga", 0.1638, 0.3312, 0.5693], ["Ga", 0.3386, 0.6716, 0.5752], ["Ga", 0.329, 0.1628, 0.5767], ["Ga", 0.5005, 0.4998, 0.5699], ["Ga", 0.6658, 0.8331, 0.5705], ["Ga", 0.5003, 0.0009, 0.5767], ["Ga", 0.6653, 0.333, 0.5727], ["Ga", 0.8345, 0.6648, 0.5726], ["Ga", 0.8315, 0.1697, 0.573], ["N", 0.1689, 0.6664, 0.5596], ["N", 0.3323, 0.0007, 0.5614], ["N", 0.1666, 0.1628, 0.5599], ["N", 0.3323, 0.5011, 0.559], ["N", 0.4997, 0.8366, 0.5594], ["N", 0.4947, 0.3265, 0.5602], ["N", 0.6675, 0.6666, 0.5581], ["N", 0.8334, 0.0041, 0.5592], ["N", 0.6647, 0.1663, 0.5601], ["N", 0.8323, 0.4959, 0.5587], ["N", 0.0018, 0.8341, 0.5589], ["N", 0.997, 0.3331, 0.5588], ["Ga", 0.1676, 0.6668, 0.5198], ["Ga", 0.3339, 0.0007, 0.5209], ["Ga", 0.1677, 0.1654, 0.5197], ["Ga", 0.3336, 0.5016, 0.5193], ["Ga", 0.4991, 0.834, 0.52], ["Ga", 0.4988, 0.3311, 0.5199], ["Ga", 0.6674, 0.667, 0.5189], ["Ga", 0.8335, 0.001, 0.5194], ["Ga", 0.6658, 0.1658, 0.5202], ["Ga", 0.8331, 0.4993, 0.5194], ["Ga", 0.0005, 0.8332, 0.5195], ["Ga", 0.9986, 0.3332, 0.5191], ["N", 0.0, 0.5, 0.5064], ["N", 0.1667, 0.8333, 0.5064], ["N", 0.0, 0.0, 0.5064], ["N", 0.1667, 0.3333, 0.5064], ["N", 0.3333, 0.6667, 0.5064], ["N", 0.3333, 0.1667, 0.5064], ["N", 0.5, 0.5, 0.5064], ["N", 0.6667, 0.8333, 0.5064], ["N", 0.5, 0.0, 0.5064], ["N", 0.6667, 0.3333, 0.5064], ["N", 0.8333, 0.6667, 0.5064], ["N", 0.8333, 0.1667, 0.5064], ["Ga", 0.0, 0.5, 0.4664], ["Ga", 0.1667, 0.8333, 0.4664], ["Ga", 0.0, 0.0, 0.4664], ["Ga", 0.1667, 0.3333, 0.4664], ["Ga", 0.3333, 0.6667, 0.4664], ["Ga", 0.3333, 0.1667, 0.4664], ["Ga", 0.5, 0.5, 0.4664], ["Ga", 0.6667, 0.8333, 0.4664], ["Ga", 0.5, 0.0, 0.4664], ["Ga", 0.6667, 0.3333, 0.4664], ["Ga", 0.8333, 0.6667, 0.4664], ["Ga", 0.8333, 0.1667, 0.4664], ["N", 0.1667, 0.6667, 0.4534], ["N", 0.3333, 1.0, 0.4534], ["N", 0.1667, 0.1667, 0.4534], ["N", 0.3333, 0.5, 0.4534], ["N", 0.5, 0.8333, 0.4534], ["N", 0.5, 0.3333, 0.4534], ["N", 0.6667, 0.6667, 0.4534], ["N", 0.8333, 1.0, 0.4534], ["N", 0.6667, 0.1667, 0.4534], ["N", 0.8333, 0.5, 0.4534], ["N", 0.0, 0.8333, 0.4534], ["N", 1.0, 0.3333, 0.4534], ["Ga", 0.1667, 0.6667, 0.4135], ["Ga", 0.3333, 1.0, 0.4135], ["Ga", 0.1667, 0.1667, 0.4135], ["Ga", 0.3333, 0.5, 0.4135], ["Ga", 0.5, 0.8333, 0.4135], ["Ga", 0.5, 0.3333, 0.4135], ["Ga", 0.6667, 0.6667, 0.4135], ["Ga", 0.8333, 1.0, 0.4135], ["Ga", 0.6667, 0.1667, 0.4135], ["Ga", 0.8333, 0.5, 0.4135], ["Ga", 0.0, 0.8333, 0.4135], ["Ga", 1.0, 0.3333, 0.4135], ["N", 0.0, 0.5, 0.4004], ["N", 0.1667, 0.8333, 0.4004], ["N", 0.0, 0.0, 0.4004], ["N", 0.1667, 0.3333, 0.4004], ["N", 0.3333, 0.6667, 0.4004], ["N", 0.3333, 0.1667, 0.4004], ["N", 0.5, 0.5, 0.4004], ["N", 0.6667, 0.8333, 0.4004], ["N", 0.5, 0.0, 0.4004], ["N", 0.6667, 0.3333, 0.4004], ["N", 0.8333, 0.6667, 0.4004], ["N", 0.8333, 0.1667, 0.4004], ["Ga", 0.0, 0.5, 0.3605], ["Ga", 0.1667, 0.8333, 0.3605], ["Ga", 0.0, 0.0, 0.3605], ["Ga", 0.1667, 0.3333, 0.3605], ["Ga", 0.3333, 0.6667, 0.3605], ["Ga", 0.3333, 0.1667, 0.3605], ["Ga", 0.5, 0.5, 0.3605], ["Ga", 0.6667, 0.8333, 0.3605], ["Ga", 0.5, 0.0, 0.3605], ["Ga", 0.6667, 0.3333, 0.3605], ["Ga", 0.8333, 0.6667, 0.3605], ["Ga", 0.8333, 0.1667, 0.3605], ["N", 0.1667, 0.6667, 0.3474], ["N", 0.3333, 1.0, 0.3474], ["N", 0.1667, 0.1667, 0.3474], ["N", 0.3333, 0.5, 0.3474], ["N", 0.5, 0.8333, 0.3474], ["N", 0.5, 0.3333, 0.3474], ["N", 0.6667, 0.6667, 0.3474], ["N", 0.8333, 1.0, 0.3474], ["N", 0.6667, 0.1667, 0.3474], ["N", 0.8333, 0.5, 0.3474], ["N", 0.0, 0.8333, 0.3474], ["N", 1.0, 0.3333, 0.3474], ["H", 0.3333, 1.0, 0.3266], ["H", 0.1667, 0.1667, 0.3266], ["H", 0.3333, 0.5, 0.3266], ["H", 0.5, 0.8333, 0.3266], ["H", 0.6667, 0.6667, 0.3266], ["H", 0.6667, 0.1667, 0.3266], ["H", 0.8333, 0.5, 0.3266], ["H", 0.0, 0.8333, 0.3266], ["H", 1.0, 0.3333, 0.3266], ["Ga", 0.0058, 0.5071, 0.9956], ["Ga", 0.1778, 0.839, 0.9995], ["Ga", 0.0072, 0.0091, 0.0076], ["Ga", 0.1701, 0.3413, 0.9974], ["Ga", 0.3395, 0.6696, 0.996], ["Ga", 0.338, 0.1724, 0.9986], ["Ga", 0.5043, 0.5068, 0.0018], ["Ga", 0.6723, 0.8408, 0.0013], ["Ga", 0.5027, 0.0063, 0.0003], ["Ga", 0.671, 0.345, 0.0002], ["Ga", 0.8381, 0.669, 0.9997], ["Ga", 0.8427, 0.1789, 0.9994], ["N", 0.1727, 0.6712, 0.0119], ["N", 0.3374, 0.0052, 0.0135], ["N", 0.1725, 0.1748, 0.0139], ["N", 0.3368, 0.5055, 0.0131], ["N", 0.5048, 0.8394, 0.0126], ["N", 0.5036, 0.3389, 0.0138], ["N", 0.6753, 0.6751, 0.0133], ["N", 0.8389, 0.009, 0.0134], ["N", 0.672, 0.1747, 0.012], ["N", 0.8398, 0.5068, 0.0129], ["N", 0.0061, 0.8387, 0.0119], ["N", 0.0047, 0.342, 0.0128], ["Ga", 0.1675, 0.6659, 0.0516], ["Ga", 0.3338, 0.0007, 0.0529], ["Ga", 0.1703, 0.1709, 0.0537], ["Ga", 0.3331, 0.5011, 0.0524], ["Ga", 0.4986, 0.8328, 0.0524], ["Ga", 0.5005, 0.3337, 0.0531], ["Ga", 0.6677, 0.6672, 0.0531], ["Ga", 0.8322, 0.0014, 0.054], ["Ga", 0.6673, 0.1678, 0.0524], ["Ga", 0.8352, 0.5003, 0.0525], ["Ga", 0.001, 0.8319, 0.0535], ["Ga", 0.0014, 0.3355, 0.0521], ["N", 0.0, 0.5, 0.066], ["N", 0.1667, 0.8333, 0.066], ["N", 0.0, 0.0, 0.066], ["N", 0.1667, 0.3333, 0.066], ["N", 0.3333, 0.6667, 0.066], ["N", 0.3333, 0.1667, 0.066], ["N", 0.5, 0.5, 0.066], ["N", 0.6667, 0.8333, 0.066], ["N", 0.5, 0.0, 0.066], ["N", 0.6667, 0.3333, 0.066], ["N", 0.8333, 0.6667, 0.066], ["N", 0.8333, 0.1667, 0.066], ["Ga", 0.0, 0.5, 0.106], ["Ga", 0.1667, 0.8333, 0.106], ["Ga", 0.0, 0.0, 0.106], ["Ga", 0.1667, 0.3333, 0.106], ["Ga", 0.3333, 0.6667, 0.106], ["Ga", 0.3333, 0.1667, 0.106], ["Ga", 0.5, 0.5, 0.106], ["Ga", 0.6667, 0.8333, 0.106], ["Ga", 0.5, 0.0, 0.106], ["Ga", 0.6667, 0.3333, 0.106], ["Ga", 0.8333, 0.6667, 0.106], ["Ga", 0.8333, 0.1667, 0.106], ["N", 0.1667, 0.6667, 0.119], ["N", 0.3333, 1.0, 0.119], ["N", 0.1667, 0.1667, 0.119], ["N", 0.3333, 0.5, 0.119], ["N", 0.5, 0.8333, 0.119], ["N", 0.5, 0.3333, 0.119], ["N", 0.6667, 0.6667, 0.119], ["N", 0.8333, 1.0, 0.119], ["N", 0.6667, 0.1667, 0.119], ["N", 0.8333, 0.5, 0.119], ["N", 0.0, 0.8333, 0.119], ["N", 1.0, 0.3333, 0.119], ["Ga", 0.1667, 0.6667, 0.159], ["Ga", 0.3333, 1.0, 0.159], ["Ga", 0.1667, 0.1667, 0.159], ["Ga", 0.3333, 0.5, 0.159], ["Ga", 0.5, 0.8333, 0.159], ["Ga", 0.5, 0.3333, 0.159], ["Ga", 0.6667, 0.6667, 0.159], ["Ga", 0.8333, 1.0, 0.159], ["Ga", 0.6667, 0.1667, 0.159], ["Ga", 0.8333, 0.5, 0.159], ["Ga", 0.0, 0.8333, 0.159], ["Ga", 1.0, 0.3333, 0.159], ["N", 0.0, 0.5, 0.172], ["N", 0.1667, 0.8333, 0.172], ["N", 0.0, 0.0, 0.172], ["N", 0.1667, 0.3333, 0.172], ["N", 0.3333, 0.6667, 0.172], ["N", 0.3333, 0.1667, 0.172], ["N", 0.5, 0.5, 0.172], ["N", 0.6667, 0.8333, 0.172], ["N", 0.5, 0.0, 0.172], ["N", 0.6667, 0.3333, 0.172], ["N", 0.8333, 0.6667, 0.172], ["N", 0.8333, 0.1667, 0.172], ["Ga", 0.0, 0.5, 0.2119], ["Ga", 0.1667, 0.8333, 0.2119], ["Ga", 0.0, 0.0, 0.2119], ["Ga", 0.1667, 0.3333, 0.2119], ["Ga", 0.3333, 0.6667, 0.2119], ["Ga", 0.3333, 0.1667, 0.2119], ["Ga", 0.5, 0.5, 0.2119], ["Ga", 0.6667, 0.8333, 0.2119], ["Ga", 0.5, 0.0, 0.2119], ["Ga", 0.6667, 0.3333, 0.2119], ["Ga", 0.8333, 0.6667, 0.2119], ["Ga", 0.8333, 0.1667, 0.2119], ["N", 0.1667, 0.6667, 0.225], ["N", 0.3333, 1.0, 0.225], ["N", 0.1667, 0.1667, 0.225], ["N", 0.3333, 0.5, 0.225], ["N", 0.5, 0.8333, 0.225], ["N", 0.5, 0.3333, 0.225], ["N", 0.6667, 0.6667, 0.225], ["N", 0.8333, 1.0, 0.225], ["N", 0.6667, 0.1667, 0.225], ["N", 0.8333, 0.5, 0.225], ["N", 0.0, 0.8333, 0.225], ["N", 1.0, 0.3333, 0.225], ["H", 0.3333, 1.0, 0.2458], ["H", 0.1667, 0.1667, 0.2458], ["H", 0.3333, 0.5, 0.2458], ["H", 0.5, 0.8333, 0.2458], ["H", 0.6667, 0.6667, 0.2458], ["H", 0.6667, 0.1667, 0.2458], ["H", 0.8333, 0.5, 0.2458], ["H", 0.0, 0.8333, 0.2458], ["H", 1.0, 0.3333, 0.2458], ["O", 0.9829, 0.9907, 0.6105], ["Mg", 0.3546, 0.4913, 0.7176], ["Mg", 0.9982, 0.1341, 0.8389], ["Mg", 0.8728, 0.7041, 0.8912], ["O", 0.0115, 0.2342, 0.7516], ["N", 0.6678, 0.9422, 0.666], ["Mg", 0.0042, 0.341, 0.7217], ["N", 0.9999, 0.2661, 0.8105], ["Mg", 0.8096, 0.6416, 0.6744], ["Mg", 0.4817, 0.5804, 0.788], ["Mg", 0.91, 0.8542, 0.8452], ["Mg", 0.4593, 0.2421, 0.7144], ["N", 0.5572, 0.3159, 0.7511], ["Mg", 0.0308, 0.0368, 0.8889], ["Mg", 0.3475, 0.4952, 0.9472], ["N", 0.0031, 0.5139, 0.9576], ["O", 0.8927, 0.5302, 0.8269], ["O", 0.5854, 0.0475, 0.8061], ["N", 0.7931, 0.2055, 0.7124], ["O", 0.5747, 0.8999, 0.9104], ["Mg", 0.534, 0.0573, 0.8943], ["O", 0.9876, 0.9591, 0.8088], ["Mg", 0.6346, 0.7572, 0.6815], ["N", 0.4385, 0.9194, 0.8604], ["O", 0.8731, 0.5239, 0.895], ["N", 0.3555, 0.6771, 0.9577], ["O", 0.7845, 0.3417, 0.7849], ["N", 0.3137, 0.1612, 0.6231], ["N", 0.8567, 0.6857, 0.7618], ["Mg", 0.0103, 0.9887, 0.6789], ["Mg", 0.9935, 0.6552, 0.6288], ["Mg", 0.3553, 0.2868, 0.8346], ["Mg", 0.292, 0.72, 0.7175], ["Mg", 0.3215, 0.6305, 0.67], ["Mg", 0.8322, 0.0937, 0.6841], ["Mg", 0.2962, 0.7361, 0.7828], ["Mg", 0.4007, 0.7667, 0.8918], ["Mg", 0.4019, 0.9886, 0.8245], ["Mg", 0.8657, 0.336, 0.8225], ["N", 0.1916, 0.5611, 0.851], ["Mg", 0.6853, 0.8403, 0.8866], ["Mg", 0.7944, 0.542, 0.7941], ["O", 0.6709, 0.3574, 0.9616], ["Mg", 0.3597, 0.2438, 0.8897], ["Mg", 0.5136, 0.9885, 0.6747], ["O", 0.4093, 0.8076, 0.7504], ["O", 0.7739, 0.6635, 0.8571], ["O", 0.6741, 0.8346, 0.6081], ["O", 0.5071, 0.0143, 0.9618], ["O", 0.6645, 0.3372, 0.6117], ["N", 0.0025, 0.0068, 0.9303], ["O", 0.7473, 0.2607, 0.8543], ["Mg", 0.8353, 0.3129, 0.8904], ["Mg", 0.9854, 0.376, 0.7749], ["O", 0.1886, 0.1175, 0.765], ["O", 0.3879, 0.1562, 0.808], ["Mg", 0.0369, 0.1442, 0.7836], ["O", 0.5246, 0.4059, 0.8599], ["Mg", 0.5435, 0.5413, 0.8915], ["O", 0.4484, 0.7265, 0.8035], ["Mg", 0.1749, 0.9854, 0.795], ["Mg", 0.8208, 0.8109, 0.6256], ["N", 0.8427, 0.6606, 0.6095], ["Mg", 0.0957, 0.6396, 0.8228], ["O", 0.3616, 0.0713, 0.9038], ["O", 0.6612, 0.6201, 0.8037], ["N", 0.864, 0.4883, 0.6648], ["Mg", 0.189, 0.4441, 0.815], ["Mg", 0.5192, 0.6616, 0.6243], ["Mg", 0.8282, 0.0735, 0.7387], ["Mg", 0.7502, 0.4659, 0.8577], ["O", 0.316, 0.8164, 0.6701], ["N", 0.5057, 0.0087, 0.615], ["Mg", 0.6689, 0.5104, 0.6247], ["O", 0.6911, 0.8564, 0.9632], ["N", 0.1729, 0.4924, 0.7005], ["N", 0.1673, 0.3368, 0.96], ["O", 0.1784, 0.8483, 0.9608], ["O", 0.3019, 0.4636, 0.6511], ["Mg", 0.3751, 0.2773, 0.7755], ["O", 0.2249, 0.8406, 0.8056], ["Mg", 0.7232, 0.2984, 0.6839], ["Mg", 0.328, 0.1713, 0.6678], ["Mg", 0.3359, 0.8354, 0.6267], ["Mg", 0.237, 0.8996, 0.8829], ["Mg", 0.5964, 0.6003, 0.8407], ["Mg", 0.1842, 0.6815, 0.9451], ["O", 0.0118, 0.4993, 0.6107], ["O", 0.8388, 0.1758, 0.9608], ["O", 0.9463, 0.4652, 0.7379], ["Mg", 0.0134, 0.5422, 0.6958], ["Mg", 0.5476, 0.755, 0.7376], ["O", 0.0451, 0.8682, 0.8754], ["N", 0.835, 0.986, 0.8613], ["Mg", 0.8385, 0.3583, 0.6269], ["O", 0.3444, 0.3999, 0.8038], ["Mg", 0.9959, 0.1612, 0.6246], ["N", 0.7268, 0.8895, 0.7597], ["O", 0.1631, 0.82, 0.6117], ["O", 0.5003, 0.492, 0.6076], ["Mg", 0.0137, 0.8557, 0.9498], ["Mg", 0.5062, 0.1746, 0.6295], ["O", 0.1326, 0.558, 0.7884], ["O", 0.5242, 0.5222, 0.9642], ["O", 0.2181, 0.7381, 0.9054], ["O", 0.6802, 0.2137, 0.9126], ["O", 0.8355, 0.1787, 0.6126], ["Mg", 0.838, 0.5078, 0.9419], ["Mg", 0.7493, 0.3199, 0.7435], ["Mg", 0.1337, 0.9673, 0.6246], ["O", 0.4103, 0.399, 0.9157], ["O", 0.999, 0.8271, 0.6592], ["Mg", 0.8468, 0.8256, 0.7338], ["Mg", 0.1456, 0.1276, 0.726], ["Mg", 0.0147, 0.3516, 0.9428], ["Mg", 0.6698, 0.9915, 0.626], ["O", 0.8471, 0.6808, 0.9608], ["Mg", 0.8088, 0.8046, 0.7874], ["N", 0.346, 0.671, 0.6139], ["Mg", 0.3264, 0.3509, 0.6227], ["Mg", 0.3947, 0.7219, 0.8416], ["Mg", 0.0777, 0.5691, 0.8865], ["O", 0.0309, 0.3785, 0.901], ["Mg", 0.1793, 0.4924, 0.6216], ["N", 0.5132, 0.1839, 0.6765], ["O", 0.1932, 0.0349, 0.6937], ["O", 0.4823, 0.5568, 0.7489], ["Mg", 0.6821, 0.688, 0.9488], ["Mg", 0.1662, 0.8536, 0.6841], ["O", 0.1509, 0.3188, 0.607], ["N", 0.1894, 0.2133, 0.8644], ["Mg", 0.6778, 0.0533, 0.8447], ["O", 0.1166, 0.7295, 0.7147], ["O", 0.3078, 0.3008, 0.7045], ["O", 0.7276, 0.6812, 0.7076], ["Mg", 0.581, 0.9037, 0.783], ["O", 0.9376, 0.0076, 0.7139], ["Mg", 0.5811, 0.2079, 0.7888], ["Mg", 0.0039, 0.6538, 0.7473], ["Mg", 0.3428, 0.0177, 0.9442], ["Mg", 0.8395, 0.0169, 0.9439], ["Mg", 0.6558, 0.5459, 0.7422], ["Mg", 0.4954, 0.3474, 0.9479], ["Mg", 0.6738, 0.1884, 0.9502], ["Mg", 0.1734, 0.1758, 0.9461], ["O", 0.6656, 0.6569, 0.6515], ["Mg", 0.1641, 0.3823, 0.874], ["O", 0.0188, 0.162, 0.6644], ["N", 0.3369, 0.1726, 0.9614], ["O", 0.5063, 0.6741, 0.8686], ["O", 0.7067, 0.6954, 0.9099], ["Mg", 0.1785, 0.3371, 0.6781], ["O", 0.4555, 0.6893, 0.7015], ["Mg", 0.5229, 0.8549, 0.9485]]}, "structure_after_r2scan": {"lattice_angstrom": [[9.567, 5.524, 0.0], [-9.567, 5.524, 0.0], [0.0, 0.0, 49.015]], "sites_fractional": [["Ga", 0.9983, 0.4984, 0.5719], ["Ga", 0.1627, 0.8261, 0.5724], ["Ga", 0.9929, 0.9927, 0.5715], ["Ga", 0.1615, 0.3278, 0.5691], ["Ga", 0.3361, 0.668, 0.5746], ["Ga", 0.3268, 0.1597, 0.5765], ["Ga", 0.4979, 0.4967, 0.5699], ["Ga", 0.6638, 0.8298, 0.5703], ["Ga", 0.4982, 0.9977, 0.5764], ["Ga", 0.6629, 0.3296, 0.5727], ["Ga", 0.8322, 0.6612, 0.5727], ["Ga", 0.8294, 0.1665, 0.573], ["N", 0.166, 0.6631, 0.5595], ["N", 0.3302, 0.9978, 0.5613], ["N", 0.1643, 0.1596, 0.5598], ["N", 0.33, 0.4975, 0.5588], ["N", 0.4981, 0.8338, 0.5593], ["N", 0.493, 0.3241, 0.5602], ["N", 0.6652, 0.6633, 0.5581], ["N", 0.8317, 0.0013, 0.5593], ["N", 0.6632, 0.1636, 0.5602], ["N", 0.8302, 0.4926, 0.5588], ["N", 0.9995, 0.8311, 0.5589], ["N", 0.995, 0.3302, 0.5588], ["Ga", 0.1672, 0.6664, 0.5197], ["Ga", 0.3337, 0.0005, 0.5207], ["Ga", 0.1675, 0.1651, 0.5196], ["Ga", 0.3334, 0.5013, 0.5193], ["Ga", 0.499, 0.8338, 0.5199], ["Ga", 0.4987, 0.331, 0.5199], ["Ga", 0.6671, 0.6666, 0.519], ["Ga", 0.8332, 0.0008, 0.5193], ["Ga", 0.6657, 0.1657, 0.5202], ["Ga", 0.8328, 0.499, 0.5194], ["Ga", 0.0002, 0.8328, 0.5194], ["Ga", 0.9984, 0.333, 0.5191], ["N", 0.0, 0.5, 0.5064], ["N", 0.1667, 0.8333, 0.5064], ["N", 0.0, 0.0, 0.5064], ["N", 0.1667, 0.3333, 0.5064], ["N", 0.3333, 0.6667, 0.5064], ["N", 0.3333, 0.1667, 0.5064], ["N", 0.5, 0.5, 0.5064], ["N", 0.6667, 0.8333, 0.5064], ["N", 0.5, 0.0, 0.5064], ["N", 0.6667, 0.3333, 0.5064], ["N", 0.8333, 0.6667, 0.5064], ["N", 0.8333, 0.1667, 0.5064], ["Ga", 0.0, 0.5, 0.4664], ["Ga", 0.1667, 0.8333, 0.4664], ["Ga", 0.0, 0.0, 0.4664], ["Ga", 0.1667, 0.3333, 0.4664], ["Ga", 0.3333, 0.6667, 0.4664], ["Ga", 0.3333, 0.1667, 0.4664], ["Ga", 0.5, 0.5, 0.4664], ["Ga", 0.6667, 0.8333, 0.4664], ["Ga", 0.5, 0.0, 0.4664], ["Ga", 0.6667, 0.3333, 0.4664], ["Ga", 0.8333, 0.6667, 0.4664], ["Ga", 0.8333, 0.1667, 0.4664], ["N", 0.1667, 0.6667, 0.4534], ["N", 0.3333, 1.0, 0.4534], ["N", 0.1667, 0.1667, 0.4534], ["N", 0.3333, 0.5, 0.4534], ["N", 0.5, 0.8333, 0.4534], ["N", 0.5, 0.3333, 0.4534], ["N", 0.6667, 0.6667, 0.4534], ["N", 0.8333, 1.0, 0.4534], ["N", 0.6667, 0.1667, 0.4534], ["N", 0.8333, 0.5, 0.4534], ["N", 0.0, 0.8333, 0.4534], ["N", 1.0, 0.3333, 0.4534], ["Ga", 0.1667, 0.6667, 0.4135], ["Ga", 0.3333, 1.0, 0.4135], ["Ga", 0.1667, 0.1667, 0.4135], ["Ga", 0.3333, 0.5, 0.4135], ["Ga", 0.5, 0.8333, 0.4135], ["Ga", 0.5, 0.3333, 0.4135], ["Ga", 0.6667, 0.6667, 0.4135], ["Ga", 0.8333, 1.0, 0.4135], ["Ga", 0.6667, 0.1667, 0.4135], ["Ga", 0.8333, 0.5, 0.4135], ["Ga", 0.0, 0.8333, 0.4135], ["Ga", 1.0, 0.3333, 0.4135], ["N", 0.0, 0.5, 0.4004], ["N", 0.1667, 0.8333, 0.4004], ["N", 0.0, 0.0, 0.4004], ["N", 0.1667, 0.3333, 0.4004], ["N", 0.3333, 0.6667, 0.4004], ["N", 0.3333, 0.1667, 0.4004], ["N", 0.5, 0.5, 0.4004], ["N", 0.6667, 0.8333, 0.4004], ["N", 0.5, 0.0, 0.4004], ["N", 0.6667, 0.3333, 0.4004], ["N", 0.8333, 0.6667, 0.4004], ["N", 0.8333, 0.1667, 0.4004], ["Ga", 0.0, 0.5, 0.3605], ["Ga", 0.1667, 0.8333, 0.3605], ["Ga", 0.0, 0.0, 0.3605], ["Ga", 0.1667, 0.3333, 0.3605], ["Ga", 0.3333, 0.6667, 0.3605], ["Ga", 0.3333, 0.1667, 0.3605], ["Ga", 0.5, 0.5, 0.3605], ["Ga", 0.6667, 0.8333, 0.3605], ["Ga", 0.5, 0.0, 0.3605], ["Ga", 0.6667, 0.3333, 0.3605], ["Ga", 0.8333, 0.6667, 0.3605], ["Ga", 0.8333, 0.1667, 0.3605], ["N", 0.1667, 0.6667, 0.3474], ["N", 0.3333, 1.0, 0.3474], ["N", 0.1667, 0.1667, 0.3474], ["N", 0.3333, 0.5, 0.3474], ["N", 0.5, 0.8333, 0.3474], ["N", 0.5, 0.3333, 0.3474], ["N", 0.6667, 0.6667, 0.3474], ["N", 0.8333, 1.0, 0.3474], ["N", 0.6667, 0.1667, 0.3474], ["N", 0.8333, 0.5, 0.3474], ["N", 0.0, 0.8333, 0.3474], ["N", 1.0, 0.3333, 0.3474], ["H", 0.3333, 1.0, 0.3266], ["H", 0.1667, 0.1667, 0.3266], ["H", 0.3333, 0.5, 0.3266], ["H", 0.5, 0.8333, 0.3266], ["H", 0.6667, 0.6667, 0.3266], ["H", 0.6667, 0.1667, 0.3266], ["H", 0.8333, 0.5, 0.3266], ["H", 0.0, 0.8333, 0.3266], ["H", 1.0, 0.3333, 0.3266], ["Ga", 0.0029, 0.5035, 0.996], ["Ga", 0.1751, 0.8359, 0.9996], ["Ga", 0.0059, 0.0071, 0.0071], ["Ga", 0.1668, 0.337, 0.9978], ["Ga", 0.3363, 0.6653, 0.9962], ["Ga", 0.3353, 0.1688, 0.9988], ["Ga", 0.5015, 0.5031, 0.0018], ["Ga", 0.6699, 0.8378, 0.0013], ["Ga", 0.4997, 0.0023, 0.0007], ["Ga", 0.6684, 0.3417, 0.0003], ["Ga", 0.8357, 0.6662, 0.9998], ["Ga", 0.84, 0.1762, 0.9997], ["N", 0.1705, 0.6685, 0.012], ["N", 0.3351, 0.0018, 0.0137], ["N", 0.1709, 0.1723, 0.0141], ["N", 0.3349, 0.5025, 0.0132], ["N", 0.5026, 0.8361, 0.0127], ["N", 0.5019, 0.3364, 0.0138], ["N", 0.6729, 0.6723, 0.0132], ["N", 0.8369, 0.0064, 0.0131], ["N", 0.6693, 0.1717, 0.012], ["N", 0.8371, 0.504, 0.0129], ["N", 0.0039, 0.8361, 0.0119], ["N", 0.002, 0.3388, 0.013], ["Ga", 0.1673, 0.6656, 0.0517], ["Ga", 0.3335, 0.0003, 0.053], ["Ga", 0.1699, 0.1705, 0.0536], ["Ga", 0.3328, 0.5007, 0.0524], ["Ga", 0.4983, 0.8325, 0.0525], ["Ga", 0.5002, 0.3335, 0.053], ["Ga", 0.6673, 0.6668, 0.0531], ["Ga", 0.8322, 0.0013, 0.0538], ["Ga", 0.6669, 0.1676, 0.0525], ["Ga", 0.8347, 0.4999, 0.0525], ["Ga", 0.0008, 0.8318, 0.0534], ["Ga", 0.0011, 0.3352, 0.0522], ["N", 0.0, 0.5, 0.066], ["N", 0.1667, 0.8333, 0.066], ["N", 0.0, 0.0, 0.066], ["N", 0.1667, 0.3333, 0.066], ["N", 0.3333, 0.6667, 0.066], ["N", 0.3333, 0.1667, 0.066], ["N", 0.5, 0.5, 0.066], ["N", 0.6667, 0.8333, 0.066], ["N", 0.5, 0.0, 0.066], ["N", 0.6667, 0.3333, 0.066], ["N", 0.8333, 0.6667, 0.066], ["N", 0.8333, 0.1667, 0.066], ["Ga", 0.0, 0.5, 0.106], ["Ga", 0.1667, 0.8333, 0.106], ["Ga", 0.0, 0.0, 0.106], ["Ga", 0.1667, 0.3333, 0.106], ["Ga", 0.3333, 0.6667, 0.106], ["Ga", 0.3333, 0.1667, 0.106], ["Ga", 0.5, 0.5, 0.106], ["Ga", 0.6667, 0.8333, 0.106], ["Ga", 0.5, 0.0, 0.106], ["Ga", 0.6667, 0.3333, 0.106], ["Ga", 0.8333, 0.6667, 0.106], ["Ga", 0.8333, 0.1667, 0.106], ["N", 0.1667, 0.6667, 0.119], ["N", 0.3333, 1.0, 0.119], ["N", 0.1667, 0.1667, 0.119], ["N", 0.3333, 0.5, 0.119], ["N", 0.5, 0.8333, 0.119], ["N", 0.5, 0.3333, 0.119], ["N", 0.6667, 0.6667, 0.119], ["N", 0.8333, 1.0, 0.119], ["N", 0.6667, 0.1667, 0.119], ["N", 0.8333, 0.5, 0.119], ["N", 0.0, 0.8333, 0.119], ["N", 1.0, 0.3333, 0.119], ["Ga", 0.1667, 0.6667, 0.159], ["Ga", 0.3333, 1.0, 0.159], ["Ga", 0.1667, 0.1667, 0.159], ["Ga", 0.3333, 0.5, 0.159], ["Ga", 0.5, 0.8333, 0.159], ["Ga", 0.5, 0.3333, 0.159], ["Ga", 0.6667, 0.6667, 0.159], ["Ga", 0.8333, 1.0, 0.159], ["Ga", 0.6667, 0.1667, 0.159], ["Ga", 0.8333, 0.5, 0.159], ["Ga", 0.0, 0.8333, 0.159], ["Ga", 1.0, 0.3333, 0.159], ["N", 0.0, 0.5, 0.172], ["N", 0.1667, 0.8333, 0.172], ["N", 0.0, 0.0, 0.172], ["N", 0.1667, 0.3333, 0.172], ["N", 0.3333, 0.6667, 0.172], ["N", 0.3333, 0.1667, 0.172], ["N", 0.5, 0.5, 0.172], ["N", 0.6667, 0.8333, 0.172], ["N", 0.5, 0.0, 0.172], ["N", 0.6667, 0.3333, 0.172], ["N", 0.8333, 0.6667, 0.172], ["N", 0.8333, 0.1667, 0.172], ["Ga", 0.0, 0.5, 0.2119], ["Ga", 0.1667, 0.8333, 0.2119], ["Ga", 0.0, 0.0, 0.2119], ["Ga", 0.1667, 0.3333, 0.2119], ["Ga", 0.3333, 0.6667, 0.2119], ["Ga", 0.3333, 0.1667, 0.2119], ["Ga", 0.5, 0.5, 0.2119], ["Ga", 0.6667, 0.8333, 0.2119], ["Ga", 0.5, 0.0, 0.2119], ["Ga", 0.6667, 0.3333, 0.2119], ["Ga", 0.8333, 0.6667, 0.2119], ["Ga", 0.8333, 0.1667, 0.2119], ["N", 0.1667, 0.6667, 0.225], ["N", 0.3333, 1.0, 0.225], ["N", 0.1667, 0.1667, 0.225], ["N", 0.3333, 0.5, 0.225], ["N", 0.5, 0.8333, 0.225], ["N", 0.5, 0.3333, 0.225], ["N", 0.6667, 0.6667, 0.225], ["N", 0.8333, 1.0, 0.225], ["N", 0.6667, 0.1667, 0.225], ["N", 0.8333, 0.5, 0.225], ["N", 0.0, 0.8333, 0.225], ["N", 1.0, 0.3333, 0.225], ["H", 0.3333, 1.0, 0.2458], ["H", 0.1667, 0.1667, 0.2458], ["H", 0.3333, 0.5, 0.2458], ["H", 0.5, 0.8333, 0.2458], ["H", 0.6667, 0.6667, 0.2458], ["H", 0.6667, 0.1667, 0.2458], ["H", 0.8333, 0.5, 0.2458], ["H", 0.0, 0.8333, 0.2458], ["H", 1.0, 0.3333, 0.2458], ["O", 0.9782, 0.9837, 0.6105], ["Mg", 0.3444, 0.4772, 0.7175], ["Mg", 0.9821, 0.1158, 0.8394], ["Mg", 0.8557, 0.6839, 0.8912], ["O", 0.0012, 0.2161, 0.7509], ["N", 0.6569, 0.9271, 0.6655], ["Mg", 0.9903, 0.326, 0.7219], ["N", 0.9798, 0.2438, 0.8104], ["Mg", 0.8015, 0.6303, 0.6747], ["Mg", 0.4629, 0.5599, 0.7883], ["Mg", 0.893, 0.8354, 0.8456], ["Mg", 0.4361, 0.2136, 0.7151], ["N", 0.5377, 0.2937, 0.7512], ["Mg", 0.0163, 0.0202, 0.8893], ["Mg", 0.3403, 0.4857, 0.9476], ["N", 0.9975, 0.507, 0.958], ["O", 0.8743, 0.5076, 0.8268], ["O", 0.5683, 0.0287, 0.8066], ["N", 0.7798, 0.1885, 0.712], ["O", 0.5584, 0.8828, 0.9102], ["Mg", 0.5173, 0.0385, 0.894], ["O", 0.9706, 0.9381, 0.809], ["Mg", 0.6237, 0.7432, 0.6818], ["N", 0.4188, 0.8974, 0.8608], ["O", 0.8571, 0.5051, 0.8954], ["N", 0.3492, 0.6684, 0.9577], ["O", 0.766, 0.3203, 0.7848], ["N", 0.3068, 0.155, 0.6236], ["N", 0.8398, 0.6653, 0.7617], ["Mg", 0.0074, 0.9788, 0.6796], ["Mg", 0.9891, 0.6504, 0.6286], ["Mg", 0.3375, 0.2667, 0.8349], ["Mg", 0.2755, 0.6969, 0.7197], ["Mg", 0.3103, 0.6214, 0.6708], ["Mg", 0.822, 0.0775, 0.6839], ["Mg", 0.2814, 0.7171, 0.7839], ["Mg", 0.384, 0.7484, 0.8926], ["Mg", 0.385, 0.9692, 0.8251], ["Mg", 0.8451, 0.3124, 0.8225], ["N", 0.172, 0.5388, 0.8513], ["Mg", 0.6683, 0.8221, 0.8869], ["Mg", 0.7771, 0.5208, 0.794], ["O", 0.6657, 0.3504, 0.9618], ["Mg", 0.3441, 0.2254, 0.8899], ["Mg", 0.5042, 0.9757, 0.6742], ["O", 0.3954, 0.7887, 0.7516], ["O", 0.7571, 0.6436, 0.8571], ["O", 0.6702, 0.8288, 0.6078], ["O", 0.5014, 0.0053, 0.9622], ["O", 0.6585, 0.3303, 0.6117], ["N", 0.9996, 0.0009, 0.931], ["O", 0.7299, 0.2388, 0.8548], ["Mg", 0.8175, 0.2945, 0.8911], ["Mg", 0.9694, 0.3563, 0.7751], ["O", 0.1713, 0.0968, 0.7654], ["O", 0.3699, 0.1359, 0.8083], ["Mg", 0.0175, 0.122, 0.7838], ["O", 0.5071, 0.386, 0.8601], ["Mg", 0.528, 0.5233, 0.8917], ["O", 0.4338, 0.7079, 0.8043], ["Mg", 0.1577, 0.965, 0.7955], ["Mg", 0.8145, 0.8037, 0.6257], ["N", 0.8368, 0.6538, 0.6095], ["Mg", 0.0775, 0.6182, 0.8233], ["O", 0.3447, 0.0525, 0.9039], ["O", 0.6422, 0.597, 0.8036], ["N", 0.8541, 0.4752, 0.6653], ["Mg", 0.169, 0.4215, 0.8155], ["Mg", 0.515, 0.6583, 0.6243], ["Mg", 0.8148, 0.0563, 0.7385], ["Mg", 0.7339, 0.4466, 0.8576], ["O", 0.3055, 0.8058, 0.6691], ["N", 0.5006, 0.0021, 0.6148], ["Mg", 0.6622, 0.5034, 0.6245], ["O", 0.6869, 0.8507, 0.9631], ["N", 0.1611, 0.4797, 0.7014], ["N", 0.1603, 0.3281, 0.9604], ["O", 0.1737, 0.8407, 0.961], ["O", 0.2895, 0.4546, 0.6514], ["Mg", 0.357, 0.2562, 0.7761], ["O", 0.208, 0.8205, 0.8062], ["Mg", 0.7111, 0.2851, 0.6842], ["Mg", 0.319, 0.1627, 0.668], ["Mg", 0.3298, 0.8274, 0.6262], ["Mg", 0.2205, 0.8802, 0.8833], ["Mg", 0.5794, 0.5798, 0.8408], ["Mg", 0.1772, 0.6725, 0.9456], ["O", 0.0061, 0.493, 0.6108], ["O", 0.8324, 0.1704, 0.9611], ["O", 0.9306, 0.4478, 0.7382], ["Mg", 0.0016, 0.5291, 0.6964], ["Mg", 0.5356, 0.74, 0.7381], ["O", 0.0277, 0.8492, 0.8762], ["N", 0.8181, 0.9669, 0.8615], ["Mg", 0.8322, 0.3512, 0.6271], ["O", 0.3257, 0.3792, 0.8041], ["Mg", 0.9911, 0.154, 0.6245], ["N", 0.7146, 0.8737, 0.7599], ["O", 0.1582, 0.8147, 0.6112], ["O", 0.4937, 0.4866, 0.6077], ["Mg", 0.0101, 0.8481, 0.9496], ["Mg", 0.4991, 0.167, 0.6296], ["O", 0.117, 0.5382, 0.7888], ["O", 0.5184, 0.5142, 0.9641], ["O", 0.2007, 0.7186, 0.9056], ["O", 0.6604, 0.1949, 0.9128], ["O", 0.8312, 0.1725, 0.6127], ["Mg", 0.8322, 0.5011, 0.9426], ["Mg", 0.7324, 0.3017, 0.7436], ["Mg", 0.1289, 0.9607, 0.6246], ["O", 0.3956, 0.3811, 0.9161], ["O", 0.9952, 0.8176, 0.6598], ["Mg", 0.8325, 0.8074, 0.734], ["Mg", 0.129, 0.1175, 0.7272], ["Mg", 0.0073, 0.3435, 0.9434], ["Mg", 0.6646, 0.9845, 0.6258], ["O", 0.8422, 0.6757, 0.9609], ["Mg", 0.792, 0.7834, 0.7876], ["N", 0.3419, 0.6646, 0.6131], ["Mg", 0.3204, 0.345, 0.623], ["Mg", 0.3763, 0.7014, 0.8424], ["Mg", 0.0614, 0.5494, 0.8869], ["O", 0.0137, 0.359, 0.9015], ["Mg", 0.1742, 0.4866, 0.6212], ["N", 0.5022, 0.1696, 0.6766], ["O", 0.1901, 0.0254, 0.6953], ["O", 0.4685, 0.5416, 0.7491], ["Mg", 0.6757, 0.6804, 0.9489], ["Mg", 0.1611, 0.8432, 0.6852], ["O", 0.1456, 0.3123, 0.6068], ["N", 0.1727, 0.1949, 0.8645], ["Mg", 0.6616, 0.0319, 0.8451], ["O", 0.1062, 0.715, 0.7154], ["O", 0.2934, 0.2873, 0.7043], ["O", 0.7137, 0.6637, 0.7077], ["Mg", 0.5669, 0.8854, 0.7838], ["O", 0.9238, 0.9904, 0.7136], ["Mg", 0.5623, 0.1868, 0.7888], ["Mg", 0.9903, 0.637, 0.7479], ["Mg", 0.3373, 0.0092, 0.9445], ["Mg", 0.8392, 0.0132, 0.9451], ["Mg", 0.6387, 0.5254, 0.7421], ["Mg", 0.4897, 0.3391, 0.948], ["Mg", 0.6656, 0.1795, 0.9505], ["Mg", 0.1715, 0.1708, 0.946], ["O", 0.6596, 0.6481, 0.6514], ["Mg", 0.148, 0.3633, 0.8747], ["O", 0.011, 0.1488, 0.6645], ["N", 0.3325, 0.1648, 0.9617], ["O", 0.4899, 0.6547, 0.869], ["O", 0.6924, 0.6785, 0.91], ["Mg", 0.1666, 0.3263, 0.6782], ["O", 0.4439, 0.6769, 0.7019], ["Mg", 0.5169, 0.8466, 0.9485]]}, "definitions": "The barrier for holes is the channel's valence edge less the insulator's, and that for electrons is the insulator's conduction edge less the channel's. By our own rule, the glass's valence edge passes over one filled level for every 20 anions, which in oxides usually puts it 0.2 to 0.7 eV under the highest, and with nitrogen can put it further. Its conduction edge passes over up to as many empty levels that are spread over fewer than ten atoms.", "run_times": ["r²SCAN and HSE06 on the channel's crystal (4 atoms): 11 s on 16 vCPUs (Intel Xeon).", "melt, quench and vibrations of the glass with PET-MAD, 6 runs (140 atoms): 3,152 to 3,461 s each on 4 vCPUs (AMD EPYC).", "r²SCAN relaxation of the glass in the DFT code, 6 runs (140 atoms): 93 to 361 s each on 16 vCPUs (AMD EPYC).", "levels of the glass in the DFT code, once with HSE06 and twice with dielectric-dependent PBE0, 6 runs (140 atoms): 344 to 725 s each on 16 vCPUs (AMD EPYC, Intel Xeon).", "melt and quench of the insulator on the channel with PET-MAD, 10 runs (322 atoms): 1,513 to 9,881 s each on 16 vCPUs (AMD EPYC).", "r²SCAN relaxation of the stack in the DFT code, 10 runs (412 atoms): 320 to 718 s each on 16 vCPUs (AMD EPYC, Intel Xeon)."]}